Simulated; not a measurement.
{"material": "rutile TiO₂ with 1 Ca for Ti and 2 Ta for Ti in 16 formula units, in the lowest arrangement found, stress-free", "wanted": "its permittivity, soft modes and gap, as a capacitor's dielectric", "series": ["rutile TiO₂ with 1 Ca for Ti in 16 formula units, made neutral, in the lowest arrangement found, stress-free: what makes it neutral changes", "rutile TiO₂ with 1 M for Ti and 2 Ta for Ti in 16 formula units, in the lowest arrangement found, stress-free: M changes", "rutile TiO₂ with 1 Ca for Ti and 2 M for Ti in 16 formula units, in the lowest arrangement found, stress-free: M changes", "rutile TiO₂ with n times 1 Ca for Ti and 2 Ta for Ti, in the lowest arrangement found, stress-free: the share changes"], "method": "Plane-wave PAW DFT in VASP 6.6.1 (a patched build, r10), at 0 K and without spin, in a neutral periodic cell, Ti₁₃CaTa₂O₃₂. It has a cutoff of 600 eV, mostly the GW potentials, a correction for Pulay stress, and 8 k-points, moved a quarter of a step off Γ. The learned potential PET-MAD relaxed all 27 distinct arrangements of the added and missing atoms. It then searched for distortions from 201 shaken starts, and PBEsol relaxed its lowest 6 minima and went on from the lowest. The arrangements had two searches, of which the second and longer favoured symmetric ones, and replaced the first only if PBEsol put it 3 meV per formula unit lower. As the cell repeats, its added Ca and Ta atoms form endless rows of sites under 4.7 Å apart. Each functional relaxed the atoms and the lattice itself, and went on downhill wherever a vibration at Γ was unstable, alone or with a strain, whose stiffness was taken from the learned potential. So only distortions with this cell's period were tried. Force constants are by central differences: along all 141 directions in PBEsol, and along the soft and polar ones (20 in r²SCAN+rVV10 and 29 in the LDA) in the others, with PBEsol's between the rest. Optical permittivities and Born charges are by perturbation theory, which VASP doesn't have for meta-GGAs. So each permittivity that is labelled r²SCAN+rVV10 has that functional's structure and forces, but PBEsol's optical part and Born charges on that structure. For fields of 1 MV/cm, the atoms are relaxed at fixed strain under the field's forces on their zero-field Born charges, with the symmetry that the field leaves. Gaps are on a finer mesh through Γ. A hybrid's is for the r²SCAN+rVV10 structure, as PBEsol's gap there plus the hybrid's change from it on a coarse mesh. The dielectric-dependent hybrid is PBE0 with its share of exact exchange set to 1 over PBEsol's mean optical permittivity there.", "definitions": "Permittivities are relative and at fixed strain, for one domain with classical ions at 0 K, and have no part from moving walls, hopping defects or carriers. a, b and c are the conventional axes of the ideal rutile structure, as this cell deforms them. Where it shears them, values along a, b and c are along the three perpendicular directions that lie nearest to them. A mean is a third of the trace. A numerical range is for every force constant being 0.1 eV/Å² stiffer or softer, and a permittivity is given as over a value where a direction that carries a dipole is too flat to resolve. The permittivity between two fields is the change in electric displacement over the change in field, each applied to the relaxed cell. An axis's soft mode is the lowest transverse vibration that gives at least a tenth of the ions' permittivity along it, or else the one that gives most. Where several give about a tenth, a slight change in the forces can change which that is. A negative frequency is an imaginary one. A polar distortion is one that allows a polarisation which the ions on their ideal sites wouldn't, and may be only a dopant's off-centring. Shifts are from the nearest ideal sites, less the anions' mean shift. Their polarisation has no part from the electrons, and includes that of the atoms that move around a dopant or vacancy, which isn't ferroelectricity. Space groups hold within 0.012 Å, and coordinations are Hoppe's effective ones. A cell's framework is the bonds of the cations on Ti's sites, up to 1.3 times each one's mean length. The cell counts as its phase while it keeps most of the ideal framework's bonds, gains few others, and keeps roughly its shape, so it may be tilted, distorted, or rebuilt around a dopant.", "known_errors": ["Against measurements, where the first method is judged by marks that were set beforehand. In these checks alone, a cell with any polar distortion counts as having a 1/ε of 0, since none of the measured crystals is ferroelectric.", "1/ε of rutile, anatase, SnO₂ and GeO₂ at room temperature, in r²SCAN+rVV10, PBEsol and the LDA: 7 values are off by a mean 27%, 31% and 21%, or with signs −23%, −31% and −19% (mark 20%). That misses.", "1/ε of rutile, titanates and BaZrO₃ under 50 K, in r²SCAN+rVV10, PBEsol and the LDA: 6 values are off by a mean 32%, 49% and 31%, or with signs −27%, −49% and −2.7% (mark 20%). That misses.", "1/ε between undoped oxides or their axes, in r²SCAN+rVV10, PBEsol and the LDA: 20 changes are off by 23%, 24% and 26% of their mean size (mark 50%); the sign is right in 20, 20 and 20 of 20 (mark 80%). That passes. Scored again afterwards, with each polar cell's own permittivity: 20 changes are off by 24%, 26% and 26% of their mean size; the sign is right in 20, 19 and 20 of 20.", "1/ε with doping or alloying, in rutile, perovskites and MgO, where Al in rutile has only a sign, in r²SCAN+rVV10, PBEsol and the LDA: 7 changes are off by 132%, 122% and 136% of their mean size (mark 50%); the sign is right in 8, 5 and 7 of 10 (mark 80%). That misses. Scored again afterwards, with each polar cell's own permittivity: 7 changes are off by 62%, 72% and 63% of their mean size; the sign is right in 8, 6 and 7 of 10.", "SrTiO₃'s permittivity between ±1 MV/cm at room temperature, from a fit that is probably extrapolated, and which of two directions in rutile a field lowers more, in r²SCAN+rVV10, PBEsol and the LDA: 1 value is off by 39%, 54% and 17%, or with signs 39%, 54% and 17% (mark 30%); the sign is right in 1, 1 and 1 of 1 (mark 100%). That misses.", "Undoped oxides' soft modes at room temperature, in r²SCAN+rVV10, PBEsol and the LDA: 11 values are off by a mean 17%, 27% and 15%, or with signs −14%, −27% and −9% (mark 15%). That misses.", "Undoped oxides' lattice constants at room temperature, in r²SCAN+rVV10, PBEsol and the LDA: 12 values are off by a mean 0.2%, 0.3% and 1.2%, or with signs −0.2%, −0.3% and −1.2% (mark 0.5%). That passes.", "Undoped oxides' optical permittivity, which for the first method is PBEsol's on its structure, in r²SCAN+rVV10, PBEsol and the LDA: 7 values are off by a mean 15%, 16% and 15%, or with signs 15%, 16% and 15% (mark 10%). That misses.", "Undoped oxides' gaps, mostly optical ones, in HSE06, the dielectric-dependent hybrid, r²SCAN+rVV10, PBEsol and the LDA: 18 values are off by a mean 8%, 6%, 29%, 42% and 40%, or with signs −2.6%, 3.0%, −29%, −42% and −40% (mark 10%); 11 changes are off by 38%, 20%, 38%, 48% and 43% of their mean size (mark 50%); the sign is right in 10, 11, 10, 9 and 10 of 11 (mark 80%). That passes.", "Undoped rutile TiO₂ is much too soft here. Its permittivity in r²SCAN+rVV10 is about 270 along a and 440 along c, against a measured 90 and 167 at room temperature, and 115 and 251 at 4 K (Samara and Peercy). So it probably turns polar too readily with strain or dopants. In PBEsol even the stress-free crystal distorts, by its vibration at (½, ½, ¼), which the real one doesn't.", "A ferroelectric cell's permittivity is that of one frozen domain. So a dopant or strain that makes it more polar can lower it here, and yet raise it at room temperature, by bringing the Curie point nearer. No such permittivity has a check against measurements.", "A finer k-mesh moved a soft mode's force constant by up to 0.1 eV/Å² in rutile, anatase and SrTiO₃, which is about 3% of a permittivity of 100, and 30% of one of 1,000. Equivalent axes can differ by as much. Four cases were repeated whole on finer meshes, which moved their gaps by under 1%.", "In the first 63 repeats in Quantum ESPRESSO, with other potentials, PBEsol's 1/ε differed by a median 3%. Soft crystals differed more: KTaO₃'s permittivity was about 330 here and 2,500 there, and BaO's 109 and 75.", "A doped cell is one arrangement, and not an average over them. So the arrangement, and the cell's shape, can decide the sign of a change, and of a trend with the share.", "The learned potential slightly favours polar forms. Of the first 135 cells that were searched again from another seed, two ended lower, by 1 and 4 meV per formula unit. "], "doubts": ["Some of these results are doubtful; see the notes after them."], "static_permittivity_along_a_b_c": {"r²SCAN+rVV10": [139, 140, 243], "PBEsol": [143, 148, 294], "LDA": [282, 256, 285]}, "mean_static_permittivity": {"r²SCAN+rVV10": 174, "PBEsol": 195, "LDA": 275}, "principal_static_permittivities": {"r²SCAN+rVV10": [133, 139, 249], "PBEsol": [125, 152, 308], "LDA": [129, 246, 449]}, "optical_permittivity_along_a_b_c": {"PBEsol on the r²SCAN+rVV10 structure": [6.77, 6.75, 7.87], "PBEsol": [6.68, 6.67, 7.78], "LDA": [6.91, 6.88, 7.99]}, "along c (the most polarisable axis in PBEsol)": {"static_permittivity's_numerical_range": {"r²SCAN+rVV10": [226, 264], "PBEsol": [265, 333], "LDA": [259, 326]}, "permittivity_between_fields_of_±1_MV_per_cm": {"r²SCAN+rVV10": 284, "PBEsol": 379, "LDA": 248}, "polarisation_gained_in_each_field_uC_per_cm2": {"r²SCAN+rVV10": [31.41, 18.67], "PBEsol": [45.87, 21.05], "LDA": [26.8, 16.87]}, "energy_stored_in_each_field_J_per_cm3": {"r²SCAN+rVV10": [16.95, 8.82], "PBEsol": [24.1, 9.38], "LDA": [12.76, 7.25]}}, "soft_mode_along_a_b_c_per_cm": {"r²SCAN+rVV10": [131, 131, 70], "PBEsol": [127, 57, 64], "LDA": [39, 39, 70]}, "its_share_of_the_ions'_permittivity": {"r²SCAN+rVV10": [0.23, 0.13, 0.1], "PBEsol": [0.29, 0.18, 0.17], "LDA": [0.46, 0.42, 0.13]}, "the_cell's_lowest_and_highest_optical_vibration_per_cm": {"PBEsol": [55, 839]}, "gap_eV": {"r²SCAN+rVV10": 2.23, "PBEsol": 1.9, "LDA": 1.8, "HSE06": 3.4, "dielectric-dependent hybrid": 3.13}, "dielectric-dependent_hybrid's_share_of_exact_exchange": 0.14, "space_group": {"r²SCAN+rVV10": "P1, with a polar distortion", "PBEsol": "P1, with a polar distortion", "LDA": "P1, with a polar distortion"}, "a_b_c_A": {"r²SCAN+rVV10": [4.633, 4.633, 3.003], "PBEsol": [4.642, 4.643, 2.994], "LDA": [4.598, 4.599, 2.971]}, "angles_deg": {"r²SCAN+rVV10": [90.0, 90.0, 90.3], "PBEsol": [90.0, 90.1, 90.4], "LDA": [90.0, 90.0, 90.1]}, "volume_per_formula_unit_A3": {"r²SCAN+rVV10": 32.23, "PBEsol": 32.27, "LDA": 31.41}, "mean_polar_shift_of_Ti_along_a_b_c_A": {"r²SCAN+rVV10": [0.027, -0.025, -0.029], "PBEsol": [0.034, -0.031, -0.042], "LDA": [0.012, -0.011, -0.021]}, "polarisation_of_the_ions'_shifts_by_formal_charges_uC_per_cm2": {"r²SCAN+rVV10": 7.5, "PBEsol": 10.2, "LDA": 4.1}, "what_explains_them_in_r²SCAN+rVV10": {"by_element": {"Ca": {"mean_bond_A": 2.208, "shortest_bond_A": 2.188, "coordination": 6.0, "largest_shift_A": 0.02, "mean_PBEsol_born_charge_along_a_b_c_e": [2.79, 2.79, 2.93]}, "Ti": {"mean_bond_A": 1.954, "shortest_bond_A": 1.835, "coordination": 5.8, "largest_shift_A": 0.13, "mean_PBEsol_born_charge_along_a_b_c_e": [6.02, 5.97, 7.3]}, "Ta": {"mean_bond_A": 1.979, "shortest_bond_A": 1.93, "coordination": 6.0, "largest_shift_A": 0.06, "mean_PBEsol_born_charge_along_a_b_c_e": [7.55, 7.75, 8.32]}, "O": {"largest_shift_A": 0.27, "mean_PBEsol_born_charge_along_a_b_c_e": [-3.0, -3.0, -3.58]}}, "framework's_bonds": {"ideal": 96, "lost": 0, "new": 0}, "valence_edge": {"over_the_mean_potential_at_the_oxygen_cores_eV": 122.72, "elements'_shares": {"O": 0.98}}, "conduction_edge": {"over_the_mean_potential_at_the_oxygen_cores_eV": 124.94, "elements'_shares": {"Ti": 0.88, "O": 0.06, "Ta": 0.06}}}, "changes": {"from": "rutile TiO₂, stress-free", "1000 over the mean static permittivity": {"r²SCAN+rVV10": 2.7, "PBEsol": 3.0, "LDA": -0.5, "methods_agree_on_the_sign": "no"}, "the permittivity between fields of ±1 MV/cm along the most polarisable axis": {"r²SCAN+rVV10": -20.0, "PBEsol": -36.0, "LDA": -24.0, "methods_agree_on_the_sign": "yes"}, "the gap, in eV": {"r²SCAN+rVV10": 0.02, "PBEsol": 0.03, "LDA": -0.04, "HSE06": 0.0, "dielectric-dependent hybrid": 0.13, "methods_agree_on_the_sign": "no"}}, "r²SCAN+rVV10_structure": {"cell_A": [[4.619, 4.622, 6.005], [4.623, 4.621, -6.007], [-4.643, 4.645, -6.005]], "fractional_positions": {"Ca": "0.1256 0.3756 0.0021", "Ti": "0.9933 0.0090 0.9856; 0.1141 0.8860 0.4874; 0.9871 0.5099 0.4905; 0.2447 0.2519 0.4984; 0.6237 0.3760 0.4891; 0.5020 0.0007 0.5151; 0.8681 0.1315 0.4872; 0.2359 0.7537 0.9869; 0.6319 0.8684 0.0029; 0.4946 0.5041 0.9973; 0.8749 0.6255 0.0030; 0.7549 0.2567 0.9989; 0.7516 0.7514 0.5063", "Ta": "0.3819 0.1183 0.0025; 0.3728 0.6272 0.4957", "O": "0.0993 0.0934 0.5047; 0.2227 0.2773 0.6953; 0.4783 0.0217 0.7051; 0.0313 0.4685 0.3081; 0.0849 0.6248 0.0011; 0.2927 0.2070 0.3352; 0.1638 0.1245 0.0021; 0.3772 0.3359 0.0028; 0.6061 0.0924 0.0018; 0.0261 0.9747 0.8016; 0.2743 0.7152 0.8074; 0.1488 0.6554 0.4956; 0.3499 0.8455 0.5065; 0.5265 0.4729 0.8029; 0.2254 0.7756 0.1984; 0.4064 0.3982 0.5050; 0.5981 0.5971 0.4973; 0.7836 0.2266 0.8069; 0.4692 0.5211 0.1966; 0.6563 0.1504 0.5061; 0.8440 0.3491 0.4955; 0.7265 0.2727 0.2022; 0.9782 0.0312 0.1966; 0.7248 0.7747 0.6957; 0.9596 0.5402 0.6690; 0.5298 0.9700 0.3087; 0.4071 0.8945 0.0010; 0.7752 0.7246 0.2987; 0.6506 0.6518 0.0019; 0.8475 0.8498 0.0010; 0.8760 0.4139 0.0023; 0.9030 0.9036 0.4977"}}, "notes_on_the_results": {"doubts": ["The functionals differ more than twofold on the polarisation of its ions' shifts, so their static permittivities are for different states.", "In PBEsol a field of 1 MV/cm polarises it over 50% more than its static permittivity would, so it's probably driven into or near another form, and may not come back.", "In r²SCAN+rVV10, PBEsol and the LDA the cell is polar, so its permittivity may be a frozen ferroelectric's, and far from that at room temperature."]}, "run_times": ["a search with the learned potential PET-MAD, 3 runs (48 atoms): 206 to 406 s each on 16 vCPUs (AMD EPYC, Intel Xeon).", "a search with the learned potential PET-MAD, 3 runs (48 atoms): 166 to 528 s each on 32 vCPUs (AMD EPYC, Intel Xeon).", "PBEsol relaxation in VASP, 26 runs (48 atoms): 101 to 1,342 s each on 32 vCPUs (AMD EPYC, Intel Xeon).", "PBEsol forces on displaced atoms in VASP, 35 runs (48 atoms): 1,163 to 4,598 s each on 32 vCPUs (AMD EPYC, Intel Xeon).", "r²SCAN+rVV10 relaxation in VASP, 5 runs (48 atoms): 472 to 1,610 s each on 32 vCPUs (AMD EPYC, Intel Xeon).", "PBEsol permittivity and Born charges by perturbation theory in VASP, 3 runs (48 atoms): 2,084 to 3,201 s each on 32 vCPUs (AMD EPYC, Intel Xeon).", "r²SCAN+rVV10 forces on displaced atoms in VASP, 20 runs (48 atoms): 742 to 2,422 s each on 32 vCPUs (AMD EPYC, Intel Xeon).", "r²SCAN+rVV10 relaxation under constant forces in VASP, 7 runs (48 atoms): 2,078 to 3,312 s each on 32 vCPUs (AMD EPYC, Intel Xeon).", "r²SCAN+rVV10 levels on a fine mesh in VASP (48 atoms): 1,390 s on 32 vCPUs (AMD EPYC).", "PBEsol relaxation under constant forces in VASP, 5 runs (48 atoms): 214 to 1,349 s each on 32 vCPUs (AMD EPYC, Intel Xeon).", "PBEsol levels on a fine mesh in VASP, 4 runs (48 atoms): 944 to 1,158 s each on 32 vCPUs (AMD EPYC, Intel Xeon).", "LDA relaxation in VASP, 5 runs (48 atoms): 243 to 1,316 s each on 32 vCPUs (AMD EPYC).", "LDA forces on displaced atoms in VASP, 10 runs (48 atoms): 491 to 2,384 s each on 32 vCPUs (AMD EPYC, Intel Xeon).", "LDA permittivity and Born charges by perturbation theory in VASP (48 atoms): 2,959 s on 32 vCPUs (AMD EPYC).", "LDA relaxation under constant forces in VASP, 3 runs (48 atoms): 576 to 1,293 s each on 32 vCPUs (AMD EPYC).", "LDA levels on a fine mesh in VASP (48 atoms): 1,126 s on 32 vCPUs (AMD EPYC).", "HSE06 single point in VASP, 3 runs (48 atoms): 3,664 to 7,594 s each on 32 vCPUs (AMD EPYC).", "dielectric-dependent hybrid single point in VASP (48 atoms): 3,261 s on 32 vCPUs (AMD EPYC)."]}